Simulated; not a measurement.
{"formula": "V3Fe5B2", "space_group": "P4/mbm", "property": "electric field gradients and quadrupole couplings", "method": {"name": "r²SCAN", "program": "dft", "known_error": "In our tests on 74 crystals, none a known magnet or with a U, 83 quadrupole couplings lay typically 10% from the measured ones, but small ones can be far off, and in four salts with nearly degenerate d orbitals Fe's Mössbauer splittings were mostly 1.6 to 3 times too large."}, "notes": ["The gradients are for atoms at rest. Vzz is the tensor's principal value of largest size. A coupling is the size of eQVzz/h, for the isotope's tabulated quadrupole moment Q (Stone, IAEA, INDC(NDS)-0833, 2021). A site's number counts its element's sites in the structure's order.", "The gradients are those of the magnetic state, whose order, uneven filling of the orbitals or slight distortion can give a site a gradient or an asymmetry that the structure's symmetry forbids. Where it makes a site's atoms differ, the largest is given. An NQR line leaves out the hyperfine field of that order, which would split it.", "The remaining notes are on the crystal's structure and ground state.", "r²SCAN puts the magnetic metals Cr, Fe and Co too low in energy beside many of their compounds, so one that has been made can seem unstable, most of all where that element is among its competing phases.", "r²SCAN can give a metal moments that are too large, or that the real one lacks, and can choose the wrong order."], "caution": "The crystal's structure or ground state is in some doubt; see the notes after the results.", "values": {"sites": {"V1": {"Vzz_1e21_V_per_m2": -1.5, "asymmetry": 0.0, "isotope": "51V", "quadrupole_coupling_size_MHz": 1.89, "highest_NQR_line_MHz": 0.405}, "V2": {"Vzz_1e21_V_per_m2": 1.75, "asymmetry": 0.02, "isotope": "51V", "quadrupole_coupling_size_MHz": 2.2, "highest_NQR_line_MHz": 0.471}, "Fe1": {"Vzz_1e21_V_per_m2": -2.74, "asymmetry": 0.05}, "Fe2": {"Vzz_1e21_V_per_m2": -1.75, "asymmetry": 0.64}, "B": {"Vzz_1e21_V_per_m2": -0.31, "asymmetry": 0.13, "Vzz_axis": "along c", "isotope": "11B", "quadrupole_coupling_size_MHz": 0.305, "highest_NQR_line_MHz": 0.153}}}, "structure": {"cell": {"a": 8.363, "c": 2.895}, "sites": [["V", "2a", 0, 0, 0], ["V", "4g", 0.1742, 0.6742, 0], ["Fe", "2c", 0, 0.5, 0.5], ["Fe", "8j", 0.0721, 0.2136, 0.5], ["B", "4g", 0.3778, 0.8778, 0]], "relaxed_in": "r²SCAN", "starting_structure": "a guess, made by putting other elements into a known structure and scaling its cell"}, "ground_state": {"method": "r²SCAN", "program": "dft", "energy_above_hull_meV_per_atom": 249, "magnetic_order": "ferrimagnetic", "kind_of_order_is_decided_in_this_method": false}, "notes_on_the_results": {"notes": ["By Löwdin's projections, B's p orbital along the axis of Vzz holds 0.95 electrons, and the two across it 0.98 each on average. These counts move charge from anions to cations, so they compare only between sites with like neighbours, and to about 0.03 electron. In our tests an imbalance of under 0.2 electron followed the gradient poorly.", "At V1, V2, Fe1 and Fe2, a coarser mesh of k-points may change the gradient by up to a quarter, or by 0.04 × 10²¹ V/m² where it is small.", "The remaining notes are on the crystal's structure and ground state.", "The magnetic order is undecided, since the lowest states are too close to rank with confidence."]}, "run_times": {"this_property": ["r²SCAN single point with electric field gradients, 2 runs (20 atoms, spin-polarised): 41 s (450 k-points) and 79 s (936 k-points) on 16 vCPUs (AMD EPYC).", "r²SCAN single point (20 atoms, 450 k-points, spin-polarised): 2.7 min on 16 vCPUs (Intel Xeon).", "Together these used 76 vCPU-minutes."]}}